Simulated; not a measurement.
{"formula": "Ca4Ni3C5", "space_group": "C2/m", "property": "dilute substitutional solute", "of": {"solute": "Nb"}, "method": {"name": "r²SCAN supercell, relaxed in a fixed cell and corrected for its strain", "program": "dft", "known_error": "In pure non-magnetic metals, plain r²SCAN missed 22 measured heats of solution by 0.13 eV on average and up to 0.5, 32 changes of volume by 0.6 Å³ and up to 3.8, with transition metals' the worst, and 18 bindings with a vacancy by 0.07 eV and up to 0.2, and all three heats at saturation were 0.3 to 0.7 eV too high; no compound was checked."}, "notes": ["One atom of Nb took the place of one of Ni or Ca or C in a supercell of 60 atoms that repeats every 9.7 Å, and the atoms were relaxed in the fixed cell. Each of seven unlike sites was calculated.", "An element's sites are numbered in the order in which the structure lists them."], "values": {"replaces": "Ni", "site": ["Ni", "2a", 0, 0, 0], "heat_of_solution_from_its_element_eV": 1.2, "chemical_potential_of_the_replaced_atom_for_that_heat_from_its_element_eV": -0.28, "heat_of_solution_at_saturation_eV": 2.1, "change_of_volume_Å3_per_solute_atom": 14.7}, "structure": {"cell": {"a": 11.049, "b": 3.744, "c": 9.743, "beta": 112.56}, "sites": [["Ca", "4i", 0.1001, 0, 0.3983], ["Ca", "4i", 0.2555, 0, 0.8368], ["Ni", "2a", 0, 0, 0], ["Ni", "4i", 0.4589, 0, 0.163], ["C", "2b", 0, 0.5, 0], ["C", "4i", 0.3277, 0, 0.3888], ["C", "4i", 0.3983, 0, 0.3095]], "relaxed_in": "r²SCAN", "starting_structure": "a calculated one from the Materials Project"}, "ground_state": {"method": "r²SCAN", "program": "dft", "energy_above_hull_meV_per_atom": 0, "magnetic_order": "none"}, "notes_on_the_results": {"notes": ["Its heat of solution on Ni1 is 1.20 eV, counted from bcc Nb (space group Im-3m). That is for the growth of the host that favours the solute most, with a chemical potential, counted from the element at 0 K, of −0.28 eV for Ni, in equilibrium with elemental Ca and solid Ca₂C₃ from our own calculations. The heat would be 1.47 eV on Ca2, 1.64 eV on Ca1, 2.12 eV on Ni2, 3.64 eV on C3, 3.92 eV on C2 and 3.95 eV on C1, in the growth that favours each. So those differences needn't be site preferences. The Nb prefers the site of Ni1 to that of Ca2 by 0.54 eV where the host is grown poorest in Ni, the site of Ni1 to that of Ca2 by 0.05 eV where it is poorest in Ca, and the site of Ni1 to that of Ca2 by 0.51 eV where it is poorest in C. At saturation the heat on Ni1 is 2.10 eV, with chemical potentials, counted from the elements at 0 K, of −0.89 eV for Nb and −0.28 eV for Ni, in equilibrium with elemental Ca, solid Ca₂C₃ from our own calculations and solid Nb₆C₅ from the Materials Project. That heat depends on how stable solid Ca₂C₃ really is, for which only a predicted structure was used. The higher the heat at saturation, the less dissolves.", "With the Nb on Ni1, relaxing moves the nearest atoms: 2 C by 0.22 Å outwards. The Nb stays on the site, and as nearest neighbours has 2 C at 2.09 Å. By the cell's stress and the host's bulk modulus, each atom of Nb would swell the crystal by 14.7 Å³, or 95% of a mean atom's volume. For the fixed cell's strain, 0.05 eV has been taken off its energy there. For a large misfit, larger cells changed the heats by up to 0.2 eV in our three tests, and may change them by more. The Nb has next to no moment.", "On Ca2 the Nb would change the volume by −9.4 Å³, has next to no moment, and has 5 C at 2.12 to 2.39 Å and 2 Ni at 2.97 Å. On Ca1 it would change the volume by −14.3 Å³, has a moment of 0.38 μB, and has 5 C at 2.09 to 2.87 Å and 2 Ni at 2.81 Å. On Ni2 it would change the volume by +8.9 Å³, ends 0.65 Å off the site, has a moment of 0.14 μB, and has 2 C at 1.99 to 2.13 Å. On C3 it would change the volume by +15.7 Å³, ends 1.17 Å off the site, has next to no moment, and has 2 C at 1.89 to 2.26 Å.", "No site between the atoms was calculated. Each cell was relaxed again after the Nb had been pushed 0.3 Å off its place, so that no symmetry could hold it. That lowered the cell's energy by 0.44 eV for the lone Nb on Ni2 and 2.81 eV for the lone Nb on C1, and the results above are for those forms. A lower form may still have been missed. Zero-point motion and the entropy of vibrations are left out."]}, "run_times": {"this_property": ["Choice of a supercell: 2 s on 16 vCPUs (Intel Xeon).", "r²SCAN single point, 23 runs: from 11 s (12 atoms, 810 k-points) to 17 min (60 atoms, 162 k-points, spin-polarised) on 16 vCPUs, summing to 1.8 h.", "r²SCAN relaxation in a fixed cell, 28 runs (60 atoms, 3×3×3 k-mesh): from 19 s (5 steps) to 41 min (spin-polarised, 13 steps) on 16 vCPUs, summing to 2.3 h.", "Together these used 66 vCPU-hours.", "Its runs, timed or not, include those on the perfect crystal, but not any shared ones behind its elements' energies and its competing phases."]}}